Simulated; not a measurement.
{"formula": "YCuIn", "space_group": "P-62m", "property": "phonon spectrum", "method": {"name": "harmonic phonons by finite displacements in r²SCAN", "program": "The DFT code for the forces and phonopy 4.13 for the interpolation, with our own scripts for the force constants and sums", "known_error": "In our tests on crystals that r²SCAN makes metals without moments, the entropy at 298 K was typically 2% from the measured one and at worst 13% too low (13 crystals), the highest optical frequency at Γ, without any longitudinal shift, typically 4% and at worst 14% (14), and the zone's boundary wasn't tested."}, "notes": ["The force constants are from frozen waves at 6 distinct wavevectors, on a superlattice that is at least 14 Å across.", "The electrons are smeared by 0.15 eV, which weakens any anomaly that comes from the Fermi surface.", "The sums over the modes are given whether or not the crystal survives to each temperature, and leave out anharmonicity, thermal expansion and the electrons' part.", "The k-points can move a metal's low modes far: in our tests a denser mesh raised one by half in one metal, and made a large imaginary one real in another.", "An instability that the Fermi surface causes between the calculated wavevectors could be missed, as could a weak one to a uniform strain.", "The Debye temperature is that of a Debye spectrum with the same mean frequency, and can lie far from the usual one, which rests on the sound waves.", "The dispersion's lines are in the reciprocal axes of the conventional cell, and run from Γ up to the wave that doubles the primitive cell. A point with * is interpolated, which is least sure for the lowest branches, and can make a real mode imaginary."], "values": {"has_imaginary_modes": false, "highest_frequency_cm-1": 198, "optical_frequencies_at_gamma_cm-1": [86, 101, 101, 101, 104, 104, 113, 113, 113, 124, 126, 126, 146, 146, 152, 152, 152, 157, 157, 167, 168, 171, 171, 176], "frequencies_at_zone_boundary_cm-1": {"A": [55, 78, 78, 90, 90, 90, 103, 105, 105, 113, 116, 116, 123, 128, 128, 128, 128, 136, 144, 146, 146, 166, 175, 175, 182, 182, 198], "L": [62, 67, 72, 80, 88, 92, 94, 94, 103, 109, 113, 116, 125, 126, 126, 140, 142, 142, 144, 148, 161, 164, 167, 171, 176, 177, 197], "M": [62, 62, 67, 74, 88, 96, 98, 98, 105, 112, 113, 118, 120, 130, 132, 134, 141, 142, 147, 150, 156, 157, 165, 170, 174, 174, 178]}, "dispersion_cm-1": {"(ζ, 0, 0)": {"ζ = 0": [0, 0, 0, 86, 101, 101, 101, 104, 104, 113, 113, 113, 124, 126, 126, 146, 146, 152, 152, 153, 157, 157, 167, 168, 171, 171, 176], "ζ = 1/4*": [33, 38, 56, 82, 91, 94, 100, 100, 105, 114, 114, 119, 120, 128, 135, 139, 144, 145, 150, 152, 155, 156, 166, 170, 173, 175, 176], "ζ = 1/2": [62, 62, 67, 74, 88, 96, 98, 98, 105, 112, 113, 118, 120, 130, 132, 134, 141, 142, 147, 150, 156, 157, 165, 170, 174, 174, 178]}, "(ζ, ζ, 0)": {"ζ = 0": [0, 0, 0, 86, 101, 101, 101, 104, 104, 113, 113, 113, 124, 126, 126, 146, 146, 152, 152, 153, 157, 157, 167, 168, 171, 171, 176], "ζ = 1/3*": [70, 70, 70, 76, 81, 81, 99, 99, 117, 118, 118, 119, 119, 119, 127, 135, 135, 141, 146, 146, 159, 159, 164, 170, 174, 177, 177], "ζ = 1/2": [62, 62, 67, 74, 88, 96, 98, 98, 105, 112, 113, 118, 120, 130, 132, 134, 141, 142, 147, 150, 156, 157, 165, 170, 174, 174, 178]}, "(0, 0, ζ)": {"ζ = 0": [0, 0, 0, 86, 101, 101, 101, 104, 104, 113, 113, 113, 124, 126, 126, 146, 146, 152, 152, 153, 157, 157, 167, 168, 171, 171, 176], "ζ = 1/4": [63, 63, 73, 85, 85, 89, 96, 99, 99, 114, 116, 116, 120, 127, 127, 142, 142, 144, 152, 152, 159, 166, 167, 167, 174, 174, 188], "ζ = 1/2": [55, 78, 78, 90, 90, 90, 103, 105, 105, 113, 116, 116, 123, 128, 128, 128, 128, 136, 144, 146, 146, 166, 175, 175, 182, 182, 198]}}, "density_of_states": {"bin_width_cm-1": 10, "percent_of_modes": [0, 0, 0, 1, 1, 2, 4, 4, 7, 8, 9, 9, 8, 7, 11, 8, 9, 9, 2, 2]}, "mean_frequency_cm-1": 125, "mean_frequency_by_element_cm-1": {"Y": 131, "Cu": 132, "In": 112}, "debye_temperature_of_the_mean_frequency_K": 240, "widest_gap_cm-1": 0, "zero_point_energy_meV_per_atom": 23.3, "vibrational_free_energy_meV_per_atom": {"50 K": 23, "100 K": 18, "200 K": -6, "298 K": -42, "600 K": -194, "1000 K": -456}, "vibrational_entropy_J_per_K_mol_atoms": {"50 K": 4.6, "100 K": 14.9, "200 K": 29.7, "298 K": 39.2, "600 K": 56.4, "1000 K": 69.0}, "isochoric_heat_capacity_J_per_K_mol_atoms": {"50 K": 10.0, "100 K": 19.0, "200 K": 23.2, "298 K": 24.1, "600 K": 24.7, "1000 K": 24.9}, "isochoric_specific_heat_at_298_K_J_per_g_K": 0.271, "mean_on_site_force_constant_N_per_m": {"Y": 97, "Cu": 69, "In": 95}, "rms_displacement_along_one_axis_at_298_K_Å": {"Y": 0.086, "Cu": 0.098, "In": 0.088}, "rms_displacement_along_one_axis_at_0_K_Å": {"Y": 0.04, "Cu": 0.047, "In": 0.039}, "rms_displacement_by_axis_at_298_K_Å": {"Y": {"c": 0.085, "perpendicular to c": 0.086}, "Cu": {"c": 0.108, "perpendicular to c": 0.092}, "In": {"c": 0.095, "perpendicular to c": 0.084}}}, "structure": {"cell": {"a": 7.488, "c": 3.878}, "sites": [["Y", "3f", 0.4096, 0, 0], ["Cu", "1a", 0, 0, 0], ["Cu", "2d", "1/3", "2/3", 0.5], ["In", "3g", 0.7449, 0, 0.5]], "relaxed_in": "r²SCAN", "starting_structure": "a calculated one from the Materials Project"}, "ground_state": {"method": "r²SCAN", "program": "dft", "energy_above_hull_meV_per_atom": 0, "magnetic_order": "none"}, "notes_on_the_results": {"notes": ["The zone's boundary is listed only where a wave doubles the cell. The softest mode there has 85% of its kinetic energy on Cu and 15% on Y, and moves the atoms mostly along c. Cu moves furthest.", "The spectrum has no gap wider than 6 cm⁻¹."]}, "run_times": {"this_property": ["r²SCAN single point (9 atoms, 768 k-points): 42 s on 4 vCPUs (Intel Xeon).", "r²SCAN single point, 39 runs: from 57 s (9 atoms, 768 k-points) to 11 min (36 atoms, 192 k-points) on 16 vCPUs (Intel Xeon), summing to 2.4 h.", "phonopy, phonon spectrum and thermal properties from given force constants (9 atoms): 1 s on 4 vCPUs (AMD EPYC).", "phonopy, phonon density of states from given force constants (9 atoms): 1 s on 4 vCPUs (AMD EPYC).", "phonopy, phonon dispersion from given force constants (9 atoms): 1 s on 4 vCPUs (AMD EPYC).", "Together these used 38 vCPU-hours."]}}